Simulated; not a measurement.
{"formula": "ErCuSb2", "space_group": "P4/nmm", "property": "electron–phonon coupling and superconductivity", "method": {"name": "Harmonic phonons and their coupling to the electrons by linear response in r²SCAN, without spin–orbit coupling, and then the isotropic Eliashberg equations, with an assumed μ* of 0.13, the conventional value (arXiv:cond-mat/9604124), which we take at the phonons' root mean square energy", "program": "our DFT code", "known_error": "In our tests on 39 superconductors it gave 0.3 to 5.5 times the measured transition temperature, and typically 1.3 times, on 20 its λ was typically 1.5 times the value inferred from experiment, and a few metals that hardly superconduct, or don't, got transitions of up to 12 K, but no crystal in those tests has 4f moments."}, "notes": ["The mesh of phonons stands for a supercell 16 Å wide. The electrons' smearing of 0.4 eV, with which the phonons were calculated, can hide a weak charge-density wave. For the sums over the Fermi surface, the phonons and their coupling were interpolated onto a much denser mesh.", "The 4f moments of Er, which would break the pairs and could remove any transition, are left out.", "A transition temperature of zero means that none was found down to 0.1 K.", "Our own script gets the gap at 0 K, which is Δ and not 2Δ, from the isotropic transition by Mitrović's fit, the coherence length from that gap, and the penetration depth from λ and the plasma energy, as means over directions for a crystal without defects.", "The remaining notes are on the crystal's structure and ground state.", "Er is calculated as trivalent, with its 4f electrons held in the core, so their moment and levels are left out. Its PAW file is pslibrary's, regenerated with an added f projector that was set by agreement with VASP.", "The ground state's values with spin–orbit coupling are our DFT code's without it, plus the changes that VASP finds in r²SCAN, since our DFT code can't add it with our PAW files that hold 4f electrons in the core."], "caution": "Some of these results are doubtful; see the notes after them.", "structure": {"origin_choice": 2, "cell": {"a": 4.236, "c": 9.958}, "sites": [["Er", "2c", 0.25, 0.25, 0.2519], ["Cu", "2a", 0.75, 0.25, 0], ["Sb", "2b", 0.75, 0.25, 0.5], ["Sb", "2c", 0.25, 0.25, 0.8394]], "relaxed_in": "r²SCAN", "starting_structure": "a calculated one from the Materials Project"}, "values": {"electron_phonon_coupling_lambda": 0.42, "lambda_by_the_element_that_moves": {"Er": 0.12, "Cu": 0.09, "Sb": 0.21}, "three_lowest_branches_share_of_lambda_percent": 30, "most_strongly_coupled_share_of_the_zone_that_gives_half_of_lambda_percent": 35, "superconducting_temperature_without_4f_moments_K": 0.23, "superconducting_temperature_at_other_mu_star_without_4f_moments_K": {"0.10": 0.5, "0.16": 0}, "superconducting_temperature_anisotropic_without_4f_moments_K": 0.35, "superconducting_temperature_by_mcmillans_formula_without_4f_moments_K": 0.29, "superconducting_temperature_by_allen_and_dynes_formula_without_4f_moments_K": 0.29, "superconducting_gap_without_4f_moments_meV": 0.035, "london_penetration_depth_without_4f_moments_nm": 46, "coherence_length_without_4f_moments_nm": 3700, "sommerfeld_coefficient_with_phonon_enhancement_mJ_per_K2_per_mol_of_formula_units": 4.1, "states_of_both_spins_at_fermi_level_per_eV_per_atom": 0.3, "plasma_energy_eV": 5.2, "root_mean_square_fermi_speed_1e6_m_per_s": 0.87, "coupling_weighted_logarithmic_mean_phonon_energy_meV": 9.0, "coupling_weighted_root_mean_square_phonon_energy_meV": 12, "lambda_times_mean_square_phonon_energy_meV2": 61, "phonon_energy_below_which_half_of_lambda_lies_meV": 11, "highest_phonon_energy_meV": 22}, "ground_state": {"method": "r²SCAN", "program": "our DFT code", "energy_above_hull_meV_per_atom": 9, "magnetic_order_without_4f_moments": "none"}, "notes_on_the_results": {"notes": ["The anisotropic transition temperature is from equations that let the gap vary over the Fermi surface, and follow the density of states away from the Fermi level. At a quarter of that temperature, the middle 90% of the states at the Fermi level have gaps of 0.018 to 0.065 meV, a spread of 101% of their mean. With a transition under 1 K, that spread is unsure, and isn't among the values.", "With an eighth of the points on the mesh for the Fermi surface, λ comes out within 1%, and the transition within 0.1 K. The full mesh's density of states is within 3% of the converged one. There were 2 runs, in which the phonons' mesh, the k-points and the Fermi surface's mesh stood for supercells of the following widths. At 12, 36 and 96 Å, the softest phonons depended much on their interpolation, and λ was 0.43. The run at 16, 31 and 93 Å gave this result. At q = (0, 0, 0.5), q = (0.5, 0, 0.5) and q = (0.5, 0.5, 0.5) in the reciprocal axes of the cell that is given, where a distortion would double the primitive cell, the phonons are merely interpolated, so an instability there could be missed."]}, "run_times": {"this_property": ["Our DFT code, r²SCAN single point, 2 runs (8 atoms): 9 s (64 k-points) and 18 s (486 k-points) on 4 vCPUs (Intel Xeon).", "Our DFT code, r²SCAN relaxation (8 atoms, 256 k-points, 5 steps): 23 s on 4 vCPUs (Intel Xeon).", "Our DFT code, r²SCAN relaxation (8 atoms, 486 k-points, 5 steps): 7 s on 16 vCPUs (AMD EPYC).", "Our DFT code, r²SCAN DFPT electron–phonon coupling with its ground state, Boltzmann resistivity and Eliashberg equations, 2 runs (8 atoms): 15 min (128 k-points, 16-point q-mesh, 3,456-point fine k- and q-mesh) and 25 min (216 k-points, 8-point q-mesh, 4,096-point fine k- and q-mesh) on 60 vCPUs (Intel Xeon).", "Together these used 40 vCPU-hours."]}}